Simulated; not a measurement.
{"formula": "FeSe2", "space_group": "Pnnm", "property": "point defect", "of": {"defect": "P on Se's site"}, "method": {"name": "DD-RSH-CAM supercell at one k-point, with the atoms held where r²SCAN left them after a search in PBEsol, and corrected for its size", "program": "VASP 6.6.1, with our DFT code for the band gap and the permittivities, and pydefect 0.10.1 for the correction", "known_error": "Four deep acceptors' levels were 0.4 to 1.2 eV deeper than measured."}, "notes": ["Charges from +1 to −1 were calculated, in a supercell of 48 atoms whose images lie 9.6 Å apart. There, at one mean-value k-point, away from Γ, VASP relaxed nine defect structures with PBEsol, and then, with r²SCAN, the best at each charge that the defect held. A relaxation stops, often at its first step in the second functional, once it is predicted to gain under 4 meV more in the first or 8 meV in the second, and that gain is counted. One that runs out of steps may have up to 50 meV left. The size correction (after Kumagai and Oba) uses a static permittivity of 18 to 27 by axis.", "VASP then ran DD-RSH-CAM on three of the defect's structures and on the perfect cell, with the atoms held. Those are the states that were stable in r²SCAN or might become so, and the hybrid hasn't tested any other charge. The valence-band top is the perfect cell's highest level, moved by r²SCAN's step from its k-point to the true top, and the gap of 1.4 eV is DD-RSH-CAM's by our DFT code. DD-RSH-CAM's share of exact exchange falls from 100% at short range to 6% at long range, which is the inverse of the crystal's electronic permittivity, and is half way between at 0.3 Å. Where a band edge is made of d levels whose shell isn't full, DD-RSH-CAM's gap can be far too wide: by 1 to 3 eV in the monoxides from MnO to NiO (Liu et al., 2020, J. Phys.: Condens. Matter 32, 015502). In our tests it is 0.7 eV too wide in TiO₂, whose shell is empty, and in LiCoO₂, whose cobalt has no moment, it is 6.5 eV where HSE06 gives 4.2."], "caution": "Some of these results are doubtful; see the notes after them.", "structure": {"cell": {"a": 4.783, "b": 5.759, "c": 3.583}, "sites": [["Fe", "2a", 0, 0, 0], ["Se", "4g", 0.2133, 0.3697, 0]], "relaxed_in": "r²SCAN", "starting_structure": "a measured one from the Crystallography Open Database"}, "values": {}, "ground_state": {"method": "r²SCAN", "program": "our DFT code", "energy_above_hull_meV_per_atom": 21, "magnetic_order": "none"}, "notes_on_the_results": {"notes": ["Its levels in DD-RSH-CAM aren't settled, since not every run finished soundly.", "Counting from the valence-band top, the study from r²SCAN's energies, in HSE06's gap of 1.6 eV, has (+1/0) at 0.33 eV; (0/−1) at 0.73 eV. That puts (+1/0) 1.26 eV and (0/−1) 0.86 eV below HSE06's conduction-band bottom. Not all of that study's levels are settled.", "These further numbers aren't settled. By DD-RSH-CAM's own states, at +1 and −1, (+1/−1) lies 0.32 eV above the valence-band top.", "The remaining notes are on the crystal's structure and ground state.", "At its size, the gap in r²SCAN is typically 20 to 40% too narrow, by our tests, and can be under half the real one."]}, "run_times": {"this_property": ["Our DFT code, r²SCAN DFPT permittivity and Born charges with their ground state (6 atoms, 240 k-points, further k-points of its own for the field's response): 11 s on 16 vCPUs (AMD EPYC).", "Our DFT code, RPA@r²SCAN dielectric matrix at one q-point with its ground state (6 atoms, 8 k-points, 886 empty bands, 150 eV screening cutoff): 23 s on 4 vCPUs (AMD EPYC).", "Our DFT code, DD-RSH-CAM single point (6 atoms, 192 k-points): 56 s on 16 vCPUs (AMD EPYC).", "Our DFT code, DD-RSH-CAM's screened stand-in single point with band energies (6 atoms, 192 k-points, bands at 8 k-points): 2.6 min on 16 vCPUs (AMD EPYC).", "Our DFT code, r²SCAN single point (6 atoms, 90 k-points): 5 s on 4 vCPUs (AMD EPYC).", "Our DFT code, HSE06 single point with band energies (6 atoms, 192 k-points, bands at 8 k-points): 1.9 min on 16 vCPUs (AMD EPYC).", "Our DFT code, r²SCAN single point with band energies (6 atoms, 250 k-points, bands at 4 k-points): 8 s on 4 vCPUs (AMD EPYC).", "Our DFT code, r²SCAN DFPT Γ-point phonons, permittivity and Born charges with their ground state (6 atoms, 240 k-points, further k-points of its own for the field's response): 24 s on 16 vCPUs (AMD EPYC).", "pydefect, finite-size charge corrections, 10 runs: 2 to 3 s each on 4 vCPUs (AMD EPYC), summing to 21 s.", "Its runs, timed or not, include those on the perfect crystal, and the semilocal search for the defect's structures."]}}